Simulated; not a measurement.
{"formula": "Ca2AlO3F", "space_group": "P4/nmm", "property": "Bader charges", "method": {"name": "r²SCAN, with Bader's analysis of the density", "program": "our DFT code", "known_error": "In our tests on over 100 crystals, our DFT code's and VASP's mean charges of an element differed by 0.01 e in the median, and by about 0.3 e at most, in perchlorates, where our DFT code's match a calculation with all the electrons."}, "notes": ["A Bader charge is not an oxidation state: in a salt it's usually smaller, and in an alloy it also counts how the atoms share the space.", "Our own script averages the atoms' charges, and gives any maximum of the density on a bond between two like atoms of a non-metal or metalloid to those atoms.", "The remaining notes are on the crystal's structure and ground state.", "The gap in r²SCAN is typically 20 to 30% too narrow, by our tests."], "structure": {"origin_choice": 2, "cell": {"a": 3.636, "c": 12.302}, "sites": [["Ca", "2c", 0.25, 0.25, 0.1013], ["Ca", "2c", 0.25, 0.25, 0.3763], ["Al", "2c", 0.25, 0.25, 0.7698], ["O", "2c", 0.25, 0.25, 0.9168], ["O", "4f", 0.75, 0.25, 0.2563], ["F", "2c", 0.25, 0.25, 0.5645]], "relaxed_in": "r²SCAN", "starting_structure": "a calculated one from the Open Quantum Materials Database"}, "values": {"mean_charges_e": {"Ca": 1.6, "Al": 2.58, "O": -1.63, "F": -0.88}, "mean_basin_volumes_Å3": {"Ca": 11.5, "Al": 3.2, "O": 13.4, "F": 14.9}}, "ground_state": {"method": "r²SCAN", "program": "our DFT code", "energy_above_hull_meV_per_atom": 23, "magnetic_order": "none"}, "run_times": {"this_property": ["Our DFT code, r²SCAN single point with Bader charges (14 atoms, 256 k-points): 11 s on 4 vCPUs (AMD EPYC)."]}}